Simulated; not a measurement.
{"formula": "RbZnIn2Br5", "space_group": "I4/mcm", "property": "Bader charges", "method": {"name": "r²SCAN+rVV10, with Bader's analysis of the density", "program": "our DFT code", "known_error": "In our tests on over 100 crystals, our DFT code's and VASP's mean charges of an element differed by 0.01 e in the median, and by about 0.3 e at most, in perchlorates, where our DFT code's match a calculation with all the electrons."}, "notes": ["Sites are numbered by element in the order of the structure's list, and are given only where an element's atoms differ by 0.05 e or more.", "A Bader charge is not an oxidation state: in a salt it's usually smaller, and in an alloy it also counts how the atoms share the space.", "Our own script averages the atoms' charges, and gives any maximum of the density on a bond between two like atoms of a non-metal or metalloid to those atoms.", "The remaining notes are on the crystal's structure and ground state.", "The gap of a halide in r²SCAN+rVV10 is typically 25 to 35% too narrow, by our tests."], "structure": {"cell": {"a": 8.526, "c": 15.334}, "sites": [["Rb", "4a", 0, 0, 0.25], ["Zn", "4b", 0, 0.5, 0.25], ["In", "8h", 0.1528, 0.6528, 0], ["Br", "4c", 0, 0, 0], ["Br", "16l", 0.1569, 0.6569, 0.3476]], "relaxed_in": "r²SCAN+rVV10", "starting_structure": "a calculated one from the Alexandria database"}, "values": {"mean_charges_e": {"Rb": 0.85, "Zn": 1.01, "In": 0.74, "Br": -0.67}, "charges_of_unlike_sites_e": {"Br1": -0.72, "Br2": -0.66}, "mean_basin_volumes_Å3": {"Rb": 27.5, "Zn": 13.4, "In": 28.5, "Br": 36.1}}, "ground_state": {"method": "r²SCAN+rVV10", "program": "our DFT code", "energy_above_hull_meV_per_atom": 0, "magnetic_order": "none"}, "run_times": {"this_property": ["Our DFT code, r²SCAN+rVV10 single point with Bader charges (18 atoms, 75 k-points): 47 s on 4 vCPUs (Intel Xeon)."]}}